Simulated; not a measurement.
{"formula": "Ti4Sn2BN", "space_group": "P-3m1", "property": "orbital make-up of the electronic states", "method": {"name": "r²SCAN, with Löwdin's projections of the states", "program": "our DFT code", "known_error": "In our tests on 61 crystals, our DFT code and VASP agreed within 0.05 eV on a centre and 1 point on a share nine times in ten, but another choice of orbitals often changes a share by 10 to 60% of itself, and typically moves a centre by 0.1 eV, or by 0.3 for an early metal's d and 0.7 for a metal's p."}, "notes": ["Our DFT code projects the states on free atoms' orbitals, made orthogonal by Löwdin's method, and our own script averages over energy, so counts and shares are approximate.", "A shell's centre is the mean energy of the middle 80% of its filled states, over all its element's atoms, and its marks are the means around their 10% and 90% points. Its count includes its share of the bonds, so a formally empty shell has one too.", "What a shell has below the lowest energy that is counted, as in the 2s bands of N, O and F, is left out, so its count can be short.", "Energies are from the Fermi level, and states are counted down to −12 eV, or −17 for Sn 5s. A shell may have gaps between its marks, so its centre is a mean and needn't be a level. Weight in a distant band can pull a mark far out, and the centre too.", "Densities of states are of both spins, and are converged to about 5%, except beside narrow peaks and in dips. Those at the Fermi level are averaged over about 0.1 eV, so beside a steep edge they take in its tail.", "The rest of the states lies in shells that aren't named, such as most elements' outer s, or in no orbital, as between the atoms. Most metals' empty p shells aren't projected on, so their neighbours' counts and shares take in part of that weight.", "These states are calculated without spin–orbit coupling, which would split Sn 5p."], "values": {"filled_shells": {"Ti 3d": {"electrons_per_atom": 2.8, "centre_eV": -2.17, "lower_mark_eV": -5.9, "upper_mark_eV": -0.4}, "Sn 5s": {"electrons_per_atom": 1.5, "centre_eV": -7.64, "lower_mark_eV": -10.6, "upper_mark_eV": -3.3}, "Sn 5p": {"electrons_per_atom": 2.9, "centre_eV": -3.38, "lower_mark_eV": -8.0, "upper_mark_eV": -1.3}, "B 2p": {"electrons_per_atom": 2.7, "centre_eV": -2.12, "lower_mark_eV": -4.0, "upper_mark_eV": -1.1}, "N 2p": {"electrons_per_atom": 4.1, "centre_eV": -5.53, "lower_mark_eV": -6.4, "upper_mark_eV": -4.5}}, "states_at_the_fermi_level_per_eV_per_atom": 0.44, "mean_states_per_eV_per_atom_in_ranges_from_the_fermi_level": {"−1.5 to 0 eV": 0.5, "−0.3 to 0 eV": 0.47, "0 to 0.3 eV": 0.51, "0 to 1.5 eV": 0.7}, "shares_at_the_fermi_level_percent": {"Ti 3d": 81, "Sn 5p": 11, "N 2p": 2, "B 2p": 1, "Sn 5s": 1, "the rest": 3}, "states_at_the_fermi_level_per_eV_per_atom_of_its_element": {"Ti 3d": 0.72, "Sn 5s": 0.024, "Sn 5p": 0.2, "B 2p": 0.049, "N 2p": 0.054}}, "structure": {"cell": {"a": 3.202, "c": 13.675}, "sites": [["Ti", "2d", "1/3", "2/3", 0.0858], ["Ti", "2d", "1/3", "2/3", 0.4244], ["Sn", "2d", "1/3", "2/3", 0.7445], ["B", "1a", 0, 0, 0], ["N", "1b", 0, 0, 0.5]], "relaxed_in": "r²SCAN", "starting_structure": "a calculated one from the Open Quantum Materials Database"}, "ground_state": {"method": "r²SCAN", "program": "our DFT code", "energy_above_hull_meV_per_atom": 70, "magnetic_order": "none"}, "notes_on_the_results": {"notes": ["Within 1.5 eV of the Fermi level the density of states, per eV and atom and averaged over about 0.1 eV, is highest (1.04) at +1.15 eV. Within 1.5 eV of the Fermi level it is lowest (0.39) at −0.65 eV."]}, "run_times": {"this_property": ["Our DFT code, r²SCAN single point with density of states (8 atoms, 507 k-points, 2,880-point k-mesh for the density of states): 14 s on 16 vCPUs (AMD EPYC)."]}}